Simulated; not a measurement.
{"formula": "LaHfFe10", "space_group": "Pmmm", "property": "orbital make-up of the electronic states", "method": {"name": "r²SCAN, with Löwdin's projections of the states", "program": "our DFT code", "known_error": "In our tests on 61 crystals, our DFT code and VASP agreed within 0.05 eV on a centre and 1 point on a share nine times in ten, but another choice of orbitals often changes a share by 10 to 60% of itself, and typically moves a centre by 0.1 eV, or by 0.3 for an early metal's d and 0.7 for a metal's p."}, "notes": ["Our DFT code projects the states on free atoms' orbitals, made orthogonal by Löwdin's method, and our own script averages over energy, so counts and shares are approximate.", "A shell's centre is the mean energy of the middle 80% of its filled states, over all its element's atoms, and its marks are the means around their 10% and 90% points. Its count includes its share of the bonds, so a formally empty shell has one too.", "Energies are from the Fermi level, and states are counted down to −12 eV, or −17 for La 5d and Hf 5d. A shell may have gaps between its marks, so its centre is a mean and needn't be a level. Weight in a distant band can pull a mark far out, and the centre too.", "Densities of states are of both spins, and are converged to about 5%, except beside narrow peaks and in dips. Those at the Fermi level are averaged over about 0.1 eV, so beside a steep edge they take in its tail.", "The rest of the states lies in shells that aren't named, such as most elements' outer s, or in no orbital, as between the atoms. Most metals' empty p shells aren't projected on, so their neighbours' counts and shares take in part of that weight.", "The d shell of La is wide enough to take in part of the neighbours' states, so its weight in the filled states and at the Fermi level can be too high.", "The f shell of La is empty in the free atom, so its count is mixed in from other states, and its weight in the filled states and at the Fermi level depends much on the projection.", "These states are calculated without spin–orbit coupling, which would split Hf 5d.", "The remaining notes are on the crystal's structure and ground state.", "r²SCAN puts the magnetic metals Cr, Fe and Co too low in energy beside many of their compounds, so one that has been made can seem unstable, most of all where that element is among its competing phases.", "r²SCAN can give a metal moments that are too large, or that the real one lacks, and can choose the wrong order."], "values": {"filled_shells": {"La 5d": {"electrons_per_atom": 2.7, "centre_eV": -2.36, "lower_mark_eV": -4.8, "upper_mark_eV": -0.5}, "La 4f": {"electrons_per_atom": 0.2, "centre_eV": -1.56, "lower_mark_eV": -3.6, "upper_mark_eV": -0.3}, "Hf 5d": {"electrons_per_atom": 3.0, "centre_eV": -2.46, "lower_mark_eV": -4.7, "upper_mark_eV": -0.6}, "Fe 3d": {"electrons_per_atom": 6.7, "centre_eV": -2.41, "lower_mark_eV": -4.2, "upper_mark_eV": -0.7}}, "states_at_the_fermi_level_per_eV_per_atom": 0.65, "mean_states_per_eV_per_atom_in_ranges_from_the_fermi_level": {"−1.5 to 0 eV": 1.28, "−0.3 to 0 eV": 0.85, "0 to 0.3 eV": 0.62, "0 to 1.5 eV": 0.75}, "shares_at_the_fermi_level_percent": {"Fe 3d": 67, "La 5d": 5, "Hf 5d": 5, "La 4f": 1, "the rest": 22}, "states_at_the_fermi_level_per_eV_per_atom_of_its_element": {"La 5d": 0.42, "La 4f": 0.081, "Hf 5d": 0.37, "Fe 3d": 0.52}}, "structure": {"cell": {"a": 4.004, "b": 4.992, "c": 8.802}, "sites": [["La", "1a", 0, 0, 0], ["Hf", "1g", 0, 0.5, 0.5], ["Fe", "1d", 0.5, 0, 0.5], ["Fe", "1f", 0.5, 0.5, 0], ["Fe", "2q", 0, 0, 0.3418], ["Fe", "2r", 0, 0.5, 0.1779], ["Fe", "4v", 0.5, 0.2562, 0.2645]], "relaxed_in": "r²SCAN", "starting_structure": "a guess, made by putting other elements into a structure that a learned potential had relaxed, and scaling its cell"}, "ground_state": {"method": "r²SCAN", "program": "our DFT code", "energy_above_hull_meV_per_atom": 135, "magnetic_order": "ferrimagnetic"}, "notes_on_the_results": {"notes": ["Within 1.5 eV of the Fermi level the density of states, per eV and atom and averaged over about 0.1 eV, is highest (1.60) at −1.20 eV. Within 1.5 eV of the Fermi level it is lowest (0.47) at +0.55 eV."]}, "run_times": {"this_property": ["Our DFT code, r²SCAN single point with density of states (12 atoms, 252 k-points, 1,664-point k-mesh for the density of states, spin-polarised): 89 s on 16 vCPUs (AMD EPYC)."]}}